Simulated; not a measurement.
{"series": "Capture at the levels of Ca_Al–Si_Al in α-Al₂O₃", "what_changes": "the charge", "about": "These values are gathered from the members' own records, and the series may have further members that aren't given here. A pair of members is compared in the methods that have both. The methods disagree on it if two put it in opposite orders, each by more than any stated margin, and it's otherwise too close to tell if one is within that margin. Signs are counted likewise. A percentage is null where the mean size is within the margin. Agreement between methods doesn't show that they're right.", "quantities": [{"quantity": "the level above the valence band, in eV", "methods_and_checks": ["DFT, in supercells of 120 to 224 sites, with the screened hybrid HSE06, r²SCAN with 1/ε∞ of exact exchange (DD-r²SCAN), the middle-range hybrid HISS and plain r²SCAN. Each has its own band edges and its own curves, along the line between the two charges' minima. A small v is a vacancy. HSE06's levels passed their lab check, missing 55 measured ones, mostly in Si, Ge and GaN, by 0.13 eV on average (10% of the gap), while HISS's and r²SCAN's failed it. HSE06's differences within a host missed by 0.14 eV, nearly their own mean size, its only three in oxides were about 0.4 eV too shallow, and no gate oxide or silicon nitride was checked."], "members": [{"member": "(+2/+1)", "note": "Its own record has further notes. It's outside the gap in r²SCAN.", "HSE06": 0.37, "DD-r²SCAN": 1.36, "HISS": 0.81, "r²SCAN": -0.21}, {"member": "(+1/0)", "HSE06": 0.71, "DD-r²SCAN": 1.66, "HISS": 1.12}, {"member": "(-2/-3)", "note": "-3 is never the stable charge. Its own record has further notes. In Ca_Al–Si_Al(-2), Si has left its site. It's outside the gap in r²SCAN.", "HSE06": 8.02, "DD-r²SCAN": 9.04, "HISS": 8.72, "r²SCAN": 7.17}]}, {"quantity": "the mean of the two charges' relaxation energies, in eV", "methods_and_checks": ["DFT, in supercells of 120 to 224 sites, with the screened hybrid HSE06, r²SCAN with 1/ε∞ of exact exchange (DD-r²SCAN), the middle-range hybrid HISS and plain r²SCAN. Each has its own band edges and its own curves, along the line between the two charges' minima. A small v is a vacancy. These missed their lab check: 20 in HSE06, mostly in GaN, were too large by 0.17 eV on average (53% of their mean), as an offset and not a factor, though changes within a host were good to 28%."], "members": [{"member": "(+2/+1)", "note": "Its own record has further notes. HSE06's and r²SCAN's rest on an extended curve.", "HSE06": 1.47, "DD-r²SCAN": 1.72, "HISS": 1.68, "r²SCAN": 0.74}, {"member": "(+1/0)", "note": "HSE06's and r²SCAN's rest on an extended curve.", "HSE06": 1.46, "DD-r²SCAN": 1.71, "HISS": 1.71, "r²SCAN": 1.01}, {"member": "(-2/-3)", "note": "-3 is never the stable charge. Its own record has further notes. In Ca_Al–Si_Al(-2), Si has left its site. HSE06's, DD-r²SCAN's, HISS's and r²SCAN's rest on an extended curve.", "HSE06": 2.46, "DD-r²SCAN": 2.72, "HISS": 2.75, "r²SCAN": 2.37}], "agreement": {"margin": 0.03, "all methods": {"on_each_member's_sign": {"agree": 3, "disagree": 0}, "on_each_pair's_order": {"disagree": 0}}, "DD-r²SCAN against HSE06": {"on_each_member's_sign": {"agree": 3, "disagree": 0}, "on_each_pair's_order": {"disagree": 0}, "mean_difference": 0.253, "mean_absolute_difference_as_percent_of_the_mean_size": 14.1}, "HISS against HSE06": {"on_each_member's_sign": {"agree": 3, "disagree": 0}, "on_each_pair's_order": {"disagree": 0}, "mean_difference": 0.25, "mean_absolute_difference_as_percent_of_the_mean_size": 13.9, "mean_absolute_difference_in_changes_between_members_as_percent_of_their_mean_size": 8.0}, "r²SCAN against HSE06": {"on_each_member's_sign": {"agree": 3, "disagree": 0}, "on_each_pair's_order": {"disagree": 0}, "mean_difference": -0.423, "mean_absolute_difference_as_percent_of_the_mean_size": 23.6, "mean_absolute_difference_in_changes_between_members_as_percent_of_their_mean_size": 64.0}}}, {"quantity": "the classical barrier to capturing a hole, in eV, where the level is in the gap and the curves give one under 2.5", "methods_and_checks": ["DFT, in supercells of 120 to 224 sites, with the screened hybrid HSE06, r²SCAN with 1/ε∞ of exact exchange (DD-r²SCAN), the middle-range hybrid HISS and plain r²SCAN. Each has its own band edges and its own curves, along the line between the two charges' minima. A small v is a vacancy. These missed their lab check: half of 16 in HSE06 were 0.12 to 2.3 eV where the measured activation energy is under 0.09, so a high one doesn't show that the real capture is slow."], "members": [{"member": "(+2/+1)", "note": "Its own record has further notes. HSE06's, DD-r²SCAN's and HISS's rest on an extended curve.", "DD-r²SCAN": 0.01}, {"member": "(+1/0)", "note": "HSE06's, DD-r²SCAN's, HISS's and r²SCAN's rest on an extended curve.", "HSE06": 0.07, "DD-r²SCAN": 0.01, "HISS": 0.04}, {"member": "(-2/-3)", "note": "-3 is never the stable charge. Its own record has further notes. In Ca_Al–Si_Al(-2), Si has left its site. HSE06's is over 2.5."}]}]}